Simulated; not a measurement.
{"property": "core-level binding energies and their shifts (XPS)", "surface": "fluorinated monoclinic HfO₂(-111), with 18.3 F per nm²", "species": "MoF6 (molybdenum hexafluoride), adsorbed whole. 1 of its F is bonded to 1 Hf of the surface. Within the slab 1 Hf–F bond opened.", "structure_from": "r²SCAN+rVV10 in our DFT code relaxed it, after a search with a learned potential. It's the lowest structure found in which the adsorbate stays whole, and its reactions, which may lead lower, weren't searched for. In that functional it lies at -0.54 eV from the clean slab and the free adsorbate.", "series": ["Core levels after adsorption of compounds of Mo on fluorinated monoclinic HfO₂(-111), with 18.3 F per nm², changing the ligands", "Core levels after adsorption of the compounds MF6 on fluorinated monoclinic HfO₂(-111), with 18.3 F per nm², changing the central atom M", "Core levels after adsorption of MoF6 on fluorinated crystalline oxides, changing the oxide", "Core levels after adsorption of MoF6 on monoclinic HfO₂(-111), changing how the surface is ended"], "slab": "The slab was cut from the bulk crystal, with 3 trilayers, of which the lowest is held. Some of the top layer's O were each exchanged for two F, at places that were sought with the learned potential PET-MAD and ranked in r²SCAN+rVV10. That layer is an oxyfluoride, with about a quarter of the F below the surface. Its back has the same ending, which is held too. Here its cell has 54 F, 36 Hf, 48 O and Mo in all, on 1.31 nm², which makes 0.76 of the added species per nm². The clean face is metastable, as a rearranged form of a slab of 132 atoms lies about 2.0 eV lower in r²SCAN+rVV10.", "definition": "A binding energy is the energy that takes one electron out of that atom's core shell, with the other electrons relaxed and the nuclei held, as in the main line of an X-ray photoelectron spectrum (XPS). It counts from the clean face's vacuum level, with the substrate's own lines held where they are on the clean face, as spectra are aligned in practice. A measured spectrum counts from the sample's Fermi level, and so lies several eV lower, so it's the distances between the lines here, the substrate's included, that compare with one. A shift is this line less the other, so that a positive one is a higher binding energy. Its initial-state part is the change in the depth of the shell's Kohn–Sham level without a hole, and its final-state part is the rest, which is negative where the hole is better screened. Satellites, multiplets and vibrations are left out.", "method": "Plane-wave PAW DFT in VASP 6.6.1, in r²SCAN, HSE06 and PBEsol, all on that one structure, with a cutoff of 450 eV, real-space projectors, Gaussian smearing of 0.05 eV, the Γ point, and the Coulomb kernel cut off across the vacuum. The PAW files are F, Hf_sv_GW, O and Mo_sv. Each energy is the difference of two self-consistent total energies, with and without the hole (ΔSCF). The hole is spherical and has no spin, and the rest of the core is frozen. The runs have no spin. The electron leaves the slab. Our own classical correction turns the thin slab, with a hole in every cell, into a thick solid with one hole. It treats the hole as a charge in a layered dielectric (after Komsa and Pasquarello, Phys. Rev. Lett. 110, 095505, 2013), whose permittivity is the slab's own answer to a field in r²SCAN. With a hole the bands' fillings are held, with few or no empty bands, so VASP's warnings of too few bands and of their order are expected. The energy is minimised until a step gains under 3 meV, or for at most 16 steps (twice, if those still gain over 30), in PBEsol from the ground state's orbitals, and then in each other functional from the last one's. That aims at the state which grows out of the ground state, though where the hole pulls an empty level down, electrons can drift into it. Charges are Bader's, from critic2, and count the hole's own. They're only a rough guide to a shift, since a hole makes its atom's basin swell, and the border between two atoms of one element moves easily. So a species' gain of Bader electrons overstates what the hole draws from the slab, most of all where its atom is bonded to the surface. A bond here is a distance within about 0.4 Å of the sum of two covalent radii.", "scale": "", "known_errors": "Our lab check was on OH, water and small molecules on oxides, half of them on TiO₂. r²SCAN missed 14 measured shifts between two lines of one element in one sample by 0.30 eV on average, or 11% of their mean size (HSE06 by 0.31 eV and PBEsol by 0.29 eV), and by 1.1 at most, and had the right sign in 14 of the 14 of 0.2 eV or more. It missed 4 distances between lines of unlike elements by 0.34 eV on average, or 0.16% (HSE06 by 0.26 eV and PBEsol by 0.53 eV), and by 0.5 at most. That met our own marks. It had no case like this one, with such a species on this sort of substrate, so these values' errors may be larger. A transition metal's own line in a compound is less sure: r²SCAN missed 6 measured shifts of Ti, Cr, Fe and Co between gases by 0.45 eV on average, or 18% (HSE06 by 0.30 eV). The scale of Mo and Hf is set in a metallic crystal, and carries over to other materials less well. On such scales r²SCAN's binding energies of gases were off from measurements by -0.1 to +0.1 eV for Sn, -1.2 to -0.3 eV for Ti, -1.1 to -0.3 eV for Cr, +0.3 to +0.4 eV for Fe and +0.2 to +0.9 eV for Co (at most 0.3%), and no other element was tested. A distance between such a line and another element's has that error too, and shifts between like compounds should be surer. On the molecules by which we chose the PAW files, r²SCAN's shifts differed on average from those of all-electron PySCF, whose whole core relaxes, by 0.17 eV for Mo (3%; 4 molecules; 0.04 eV in the final-state part alone), 0.03 eV for F (3%; 8 molecules; 0.01 eV in the final-state part alone), 0.04 eV for Hf (2%; 3 molecules; 0.25 eV in the final-state part alone) and 0.03 eV for O (2%; 8 molecules; 0.05 eV in the final-state part alone). In tests on a few insulators and semiconductors, a line moved by 0.03 eV on average and 0.16 at most with the holes twice as far apart, at the same coverage (21 holes, in PBEsol); by 0.03 eV on average and 0.10 at most with a thicker slab (9 holes, in PBEsol); by 0.01 eV on average and 0.08 at most with a finer k-mesh (15 holes, in PBEsol); by 0.03 eV on average and 0.13 at most with a cutoff of 600 eV and exact projectors (9 holes, in r²SCAN). Between our thin slabs of one compound, the distance of the substrate's own lines from each other varies by up to about 0.4 eV (0.7 in SrTiO₃). No shift of a surface species from a free molecule was checked against measurements, and such a one also has the error of the face's vacuum level. The lines are for this coverage, and include the field of the species in the other cells. In three PBEsol tests outside metals, a quarter of the coverage moved a line by 0.14 to 0.37 eV, or 14 to 27% of the species' change to the vacuum level. A line also depends on its structure: bonds 0.02 Å shorter moved one molecule's Hf 4f by 0.22 eV.", "substrate": {"about": "Its own lines are of a hole on one atom near the clean slab's middle, which is only 5 Å under its outermost atoms, moved by their initial-state shifts to the mean of that element's atoms there.", "binding_energy_eV": {"Hf 4f7/2": {"r²SCAN": 23.8, "HSE06": 23.9, "PBEsol": 23.3}, "O 1s": {"r²SCAN": 537.84, "HSE06": 537.95, "PBEsol": 537.83}}, "standard_deviation_of_those_atoms'_levels_in_r²SCAN_eV": {"Hf": 0.08, "O": 0.21}, "electronic_permittivity_in_the_slab's_middle_in_r²SCAN": 4.4, "change_of_the_vacuum_level_from_the_clean_face's_in_r²SCAN_eV": -0.59}, "lines": [{"line": "Mo 3d5/2", "atom": "Mo1", "which_is": "Mo in MoF6, bonded to 6 F", "atoms_like_it_with_itself": 1, "bond_lengths_ang": {"F": [1.81, 1.82, 1.82, 1.82, 1.82, 1.91]}, "height_over_the_clean_face's_outermost_heavy_atom_ang": 1.9, "doubt": "Its energy was slow to settle, probably as electrons drifted into a level that the hole pulls down. So every functional's value may include some or all of that transfer, and a measured line may be split, or lie higher. The functionals differ by over 1 eV, which is far more than usual.", "binding_energy_eV": {"r²SCAN": 242.51, "PBEsol": 241.75}, "shifts": [{"from": "free MoF6's Mo bonded to 6 F", "eV": {"r²SCAN": -1.16, "PBEsol": -1.17}, "initial-state_part_in_r²SCAN_eV": 1.12, "final-state_part_in_r²SCAN_eV": -2.28}], "in_r²SCAN": {"bader_charge_without_and_with_the_hole_e": [3.21, 2.88], "species'_gain_of_bader_electrons_with_the_hole": 0.54, "correction_for_the_hole's_images_already_included_eV": 2.52}}, {"line": "F 1s", "atom": "F2", "which_is": "F in MoF6, bonded to Mo, and to Hf of the surface", "atoms_like_it_with_itself": 1, "bond_lengths_ang": {"Mo": [1.91], "surface Hf": [2.37]}, "height_over_the_clean_face's_outermost_heavy_atom_ang": 0.1, "binding_energy_eV": {"r²SCAN": 693.17, "HSE06": 693.24, "PBEsol": 693.02}, "shifts": [{"from": "free MoF6's F bonded to Mo", "eV": {"r²SCAN": 0.03, "HSE06": 0.04, "PBEsol": -0.07}, "initial-state_part_in_r²SCAN_eV": 1.01, "final-state_part_in_r²SCAN_eV": -0.98}], "in_r²SCAN": {"bader_charge_without_and_with_the_hole_e": [-0.65, 0.0], "species'_gain_of_bader_electrons_with_the_hole": 0.08, "correction_for_the_hole's_images_already_included_eV": 2.75}}, {"line": "F 1s", "atom": "F3", "which_is": "F in MoF6, bonded to Mo", "atoms_like_it_with_itself": 4, "bond_lengths_ang": {"Mo": [1.82]}, "height_over_the_clean_face's_outermost_heavy_atom_ang": 1.4, "rerun": "So r²SCAN and HSE06 were run again from r²SCAN's own ground state, which stops sooner, with less of that transfer, and those are the values here. Where a transfer is real, the first value may be the better one. PBEsol's correction for the images takes the new dipole too. At first r²SCAN gave 692.97 eV.", "doubt": "Its energy was slow to settle, probably as electrons drifted into a level that the hole pulls down. So every functional's value may include some or all of that transfer, and a measured line may be split, or lie higher. ", "binding_energy_eV": {"r²SCAN": 693.1, "HSE06": 693.21, "PBEsol": 692.95}, "shifts": [{"from": "free MoF6's F bonded to Mo", "eV": {"r²SCAN": -0.05, "HSE06": 0.0, "PBEsol": -0.14}, "initial-state_part_in_r²SCAN_eV": 1.12, "final-state_part_in_r²SCAN_eV": -1.17}], "in_r²SCAN": {"bader_charge_without_and_with_the_hole_e": [-0.51, 0.07], "species'_gain_of_bader_electrons_with_the_hole": 0.08, "range_of_the_like_atoms'_initial-state_shifts_from_this_one_eV": [-0.02, 0.05], "correction_for_the_hole's_images_already_included_eV": 2.88}}, {"line": "F 1s", "atom": "F4", "which_is": "F in MoF6, bonded to Mo", "atoms_like_it_with_itself": 1, "bond_lengths_ang": {"Mo": [1.81]}, "height_over_the_clean_face's_outermost_heavy_atom_ang": 3.7, "rerun": "So r²SCAN and HSE06 were run again from r²SCAN's own ground state, which stops sooner, with less of that transfer, and those are the values here. Where a transfer is real, the first value may be the better one. PBEsol's correction for the images takes the new dipole too. At first r²SCAN gave 693.39 eV.", "doubt": "Its energy was slow to settle, probably as electrons drifted into a level that the hole pulls down. So every functional's value may include some or all of that transfer, and a measured line may be split, or lie higher. ", "binding_energy_eV": {"r²SCAN": 693.59, "HSE06": 693.74, "PBEsol": 693.42}, "shifts": [{"from": "free MoF6's F bonded to Mo", "eV": {"r²SCAN": 0.44, "HSE06": 0.53, "PBEsol": 0.32}, "initial-state_part_in_r²SCAN_eV": 1.55, "final-state_part_in_r²SCAN_eV": -1.11}], "in_r²SCAN": {"bader_charge_without_and_with_the_hole_e": [-0.51, 0.08], "species'_gain_of_bader_electrons_with_the_hole": 0.19, "correction_for_the_hole's_images_already_included_eV": 3.01}}, {"line": "Hf 4f7/2", "atom": "Hf5", "which_is": "surface Hf bonded to 3 O and 4 F, and to F of the species", "atoms_like_it_with_itself": 1, "bond_lengths_ang": {"O": [1.96, 2.01, 2.25], "F": [2.04, 2.05, 2.12, 2.37], "species F": [2.37]}, "height_over_the_clean_face's_outermost_heavy_atom_ang": -2.2, "binding_energy_eV": {"r²SCAN": 24.9, "HSE06": 25.03, "PBEsol": 24.33}, "shifts": [{"from": "the substrate's own line", "eV": {"r²SCAN": 1.09, "HSE06": 1.14, "PBEsol": 1.03}, "final-state_part_in_r²SCAN_eV": 0.26}], "in_r²SCAN": {"bader_charge_without_and_with_the_hole_e": [2.73, 2.92], "correction_for_the_hole's_images_already_included_eV": 2.33}}, {"line": "F 1s", "atom": "F6", "which_is": "surface F bonded to Hf", "atoms_like_it_with_itself": 1, "bond_lengths_ang": {"Hf": [1.92]}, "height_over_the_clean_face's_outermost_heavy_atom_ang": -0.5, "binding_energy_eV": {"r²SCAN": 691.19, "HSE06": 691.19, "PBEsol": 691.09}, "in_r²SCAN": {"bader_charge_without_and_with_the_hole_e": [-0.68, 0.04], "correction_for_the_hole's_images_already_included_eV": 2.44}}, {"line": "Hf 4f7/2", "atom": "Hf7", "which_is": "surface Hf bonded to 4 F and 4 O", "atoms_like_it_with_itself": 1, "bond_lengths_ang": {"F": [1.89, 2.06, 2.2, 2.22], "O": [2.1, 2.15, 2.28, 2.43]}, "height_over_the_clean_face's_outermost_heavy_atom_ang": -2.2, "binding_energy_eV": {"r²SCAN": 24.82, "HSE06": 24.94, "PBEsol": 24.25}, "shifts": [{"from": "the substrate's own line", "eV": {"r²SCAN": 1.02, "HSE06": 1.04, "PBEsol": 0.95}, "initial-state_part_in_r²SCAN_eV": 0.68, "final-state_part_in_r²SCAN_eV": 0.34}], "in_r²SCAN": {"bader_charge_without_and_with_the_hole_e": [2.73, 2.93], "correction_for_the_hole's_images_already_included_eV": 2.33}}], "agreement_of_the_functionals": {"shifts_whose_sign_they_agree_on": 4, "shifts_whose_sign_they_disagree_on": 0, "other_shifts_within_0.1_eV_of_zero_in_one_or_more": 2, "their_mean_span": "0.16 eV, or 26% of the shifts' mean size"}, "clean_face's_top_atoms'_binding_energies_in_r²SCAN_eV": ["F bonded to Hf, 0.0 Å deep: 690.96", "Hf bonded to 5 F and 3 O, 1.8 Å deep: 24.59", "F bonded to 2 Hf, 0.9 Å deep: 692.22", "F bonded to 3 Hf, 1.4 Å deep: 693.89", "Hf bonded to 5 F and 4 O, 2.1 Å deep: 25.17", "Hf bonded to 3 O and 4 F, 2.2 Å deep: 24.73", "Hf bonded to 3 F and 4 O, 2.7 Å deep: 24.60"], "structure": {"about": "In Å, with z along the outward normal. The atoms with lines are numbered, and the rest of the species and the slab's nearest atoms follow.", "cell_ang": [[11.87, 0.0, 0.0], [-4.945, 11.033, 0.0], [0.0, 0.0, 25.0]], "atoms": ["Mo1 0.00 0.00 0.00", "F2 -0.24 -0.45 -1.84", "F3 1.60 0.70 -0.50", "F4 0.24 0.42 1.74", "Hf5 0.45 -0.70 -4.09", "F6 -4.30 2.83 -2.43", "Hf7 -2.03 1.61 -4.12", "F -0.79 1.60 -0.34", "F -1.63 -0.75 0.28", "F 0.79 -1.62 0.23", "F -2.42 0.69 -2.51", "Hf -5.26 3.02 -4.07", "O 0.02 1.20 -3.88", "O 0.39 -1.13 -6.06", "F 1.92 -1.19 -2.76", "F -0.73 -2.25 -3.46", "F -1.31 3.06 -2.85", "F 2.39 -0.22 -4.81", "O -1.65 -0.38 -4.83", "F -3.22 3.40 -4.60", "F -4.16 1.03 -4.31", "O -2.40 1.60 -6.37", "F 1.51 -2.79 -4.43", "O -0.76 3.42 -5.14", "F -6.46 1.50 -3.35", "O -5.68 4.91 -3.77", "F 2.55 1.83 -3.06", "F 1.11 3.46 -1.88", "F -3.02 5.58 -3.04", "F -4.53 7.19 -1.90", "F -5.13 -0.16 -1.87", "Hf 0.82 3.04 -3.70", "Hf 3.53 -2.07 -4.00", "Hf -1.29 -0.19 -7.00"]}, "run_times": ["the ground state of a slab in VASP, in PBEsol and then r²SCAN and then HSE06, with its answer to a field (139 atoms): 4,146 s on 16 vCPUs (Intel Xeon).", "a core hole of a slab in VASP, in PBEsol and then r²SCAN and then HSE06, 7 runs (139 atoms): 2,635 to 3,832 s each on 16 vCPUs (AMD EPYC, Intel Xeon).", "a core hole of a slab in VASP, in r²SCAN and then HSE06, 2 runs (139 atoms): 2,462 to 4,562 s each on 16 vCPUs (AMD EPYC)."]}